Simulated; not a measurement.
{"formula": "Ca5Al2Sn", "space_group": "I4/mcm", "property": "relaxed structure and formation energy", "method": {"name": "r²SCAN", "program": "dft", "known_error": "On alloys and other crystals with few anions or none in our tests, it missed measured formation enthalpies by 0.05 eV per atom and volumes by 1.5% on average. Its competing phases and elements may have used any of our builds. Put on one zero, their energies agreed within 0.13 meV per atom in nine of ten, but about one magnetic run in fifty ended in another state."}, "notes": ["A learned potential took the relaxation's first steps, and DFT finished it. No distortion of lower symmetry was looked for, except any that an order of spins or orbitals brings, so the crystal may be unstable against one.", "The states at the Fermi level are averaged over about 0.1 eV.", "A label such as Ca1 counts that element's sites, in the structure's order.", "The formation energy is relative to fcc Ca, fcc Al and grey Sn.", "r²SCAN puts grey tin, the reference for Sn, about 0.1 eV per atom too far below white tin, the metal (against the real difference in Mehl et al., arXiv:2010.07168). So a metal's formation energy can be about 0.1 eV too high for each Sn atom, as our fit to measured intermetallics also finds, with a wide scatter. That changes its energy above the hull only where elemental Sn is a competing phase."], "structure": {"cell": {"a": 8.167, "c": 14.976}, "sites": [["Ca", "4c", 0, 0, 0], ["Ca", "16l", 0.1789, 0.6789, 0.1408], ["Al", "8h", 0.3891, 0.8891, 0], ["Sn", "4a", 0, 0, 0.25]], "relaxed_in": "r²SCAN", "before_relaxation": {"source": "a calculated one from the Alexandria database", "space_group": "I4/mcm", "cell": {"a": 8.17, "c": 14.932}, "sites": [["Ca", "4c", 0, 0, 0], ["Ca", "16l", 0.1769, 0.6769, 0.1416], ["Al", "8h", 0.388, 0.888, 0], ["Sn", "4a", 0, 0, 0.25]]}}, "values": {"formation_energy_eV_per_atom": -0.406, "cohesive_energy_eV_per_atom": 3.01, "band_gap_eV": 0.0, "states_at_fermi_level_per_eV_per_atom": 0.34, "unenhanced_sommerfeld_coefficient_mJ_per_K2_per_mol_of_atoms": 0.8, "density_g_per_cm3": 2.48, "volume_Å3_per_atom": 31.21, "magnetic_order": "antiferromagnetic", "kind_of_order_is_decided_in_this_method": true, "net_moment_μB_per_formula_unit": 0.0, "formation_energy_with_spin_orbit_eV_per_atom": -0.406, "band_gap_with_spin_orbit_eV": 0.0, "states_at_fermi_level_with_spin_orbit_per_eV_per_atom": 0.34, "dimensions_of_bonding": 3, "is_polar": false, "nearest_neighbours_Å": {"Al–Al": 2.56, "Ca–Al": 3.22, "Ca–Sn": 3.42}, "neighbours": {"Ca1": "4 Al at 3.30 Å, 8 Ca at 3.67 Å and 2 Sn at 3.74 Å", "Ca2": "3 Al at 3.22 Å, 2 Sn at 3.42 Å and 9 Ca (3 at 3.66 to 3.67 and 6 at 4.13 to 4.25 Å)", "Al": "1 Al at 2.56 Å and 8 Ca (6 at 3.22 and 2 at 3.30 Å)", "Sn": "10 Ca (8 at 3.42 and 2 at 3.74 Å)"}, "energy_above_hull_meV_per_atom": null}, "notes_on_the_results": {"notes": ["The energy above the hull has no value, since the competing phases weren't searched for spins that no one atom holds, which could lower them too. Nor were the elements, so the formation energy may be too low. The crystal's state without spin lies at least 38 meV per atom above the hull, by our list of measured and predicted phases in the same method, and perhaps much more.", "The values with spin–orbit coupling rest on a further run, with no atom moved and the spins started along c. All the others leave it out. The coupling's change in the states at the Fermi level is only rough, above all near a band's edge, since its tetrahedra aren't corrected for the bands' curvature.", "The spin density's absolute value adds up to 1.41 μB per formula unit, and the moments within atomic spheres, without their signs, to 0.18. Before it's relaxed, this state lies 4.1 meV per atom below the one without spin, and 3.7 on a finer k-mesh. DFT often gives a metal weak moments that the real one lacks, so this one's may not be real."]}, "run_times": {"relaxation_and_ground_state": ["The learned potential PET-MAD, first guess at the structure, which DFT may not use (16 atoms): 10 s on 4 vCPUs (Intel Xeon).", "r²SCAN single point, 6 runs (16 atoms): from 10 s (75 k-points, light settings) to 67 s (3×3×3 k-mesh, spin-polarised) on 4 vCPUs (AMD EPYC), summing to 3.2 min.", "r²SCAN single point, 5 runs: from 8 s (16 atoms, 200 k-points) to 30 s (16 atoms, 75 k-points, spin-polarised, light settings) on 16 vCPUs (AMD EPYC), summing to 87 s.", "r²SCAN relaxation (16 atoms, 75 k-points, 5 steps): 10 s on 16 vCPUs (AMD EPYC).", "r²SCAN single point, 17 runs: from 27 s (16 atoms, 4×4×4 k-mesh, light settings) to 11 min (32 atoms, 216 k-points, spin-polarised) on 4 vCPUs (Intel Xeon), summing to 66 min.", "r²SCAN single point (32 atoms, 216 k-points, spin-polarised): 3.0 min on 16 vCPUs (Intel Xeon).", "r²SCAN relaxation (32 atoms, 100 k-points, spin-polarised, 4 steps): 2.1 min on 16 vCPUs (Intel Xeon).", "r²SCAN single point with band energies (32 atoms, 100 k-points, bands at 43 k-points, spin-polarised): 4.7 min on 16 vCPUs (Intel Xeon).", "r²SCAN single point with density of states (32 atoms, 18 k-points, 144-point k-mesh for the density of states, spin-polarised): 2.8 min on 4 vCPUs (Intel Xeon).", "r²SCAN+SOC single point with density of states (32 atoms, 18 k-points, 144-point k-mesh for the density of states): 18 min on 16 vCPUs (Intel Xeon).", "Together these used 13 vCPU-hours."]}}